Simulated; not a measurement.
{"formula": "CsSmS2", "space_group": "P6_3/mmc", "property": "band gap under pressure", "method": {"name": "r²SCAN+rVV10, from cells of slightly less and more volume with the shape and atoms relaxed, at 0 K", "program": "our DFT code", "known_error": "In our tests of r²SCAN on nine mostly stiff crystals without moments, the gap's dE/d ln V was on average 1.0 eV from the measured one and its dE/dP 7 meV per GPa, though a soft crystal's error per GPa can be many times that; none of those tests used our PAW files with 4f in the core."}, "notes": ["With 4f held in the core, the band edges are those of the other electrons, and the real crystal may have a 4f level between them.", "The remaining notes are on the crystal's structure and ground state.", "Sm is calculated as trivalent, with its 4f electrons held in the core, so their moment and levels are left out. Its PAW file is pslibrary's, regenerated with an added f projector that was set by agreement with VASP.", "Sm's empty 4f level may really lie below the conduction band, and narrow the gap.", "The gap in r²SCAN+rVV10 is usually too narrow, unless a real 4f level lies inside it."], "values": {"gap_slope_with_pressure_meV_per_GPa": -36.6, "gap_slope_with_log_volume_eV": 1.67, "least_direct_gap_slope_with_log_volume_eV": 2.24, "hydrostatic_bulk_modulus_GPa": 45.5}, "structure": {"cell": {"a": 4.144, "c": 16.063}, "sites": [["Cs", "2c", "1/3", "2/3", 0.25], ["Sm", "2a", 0, 0, 0], ["S", "4f", "1/3", "2/3", 0.5934]], "relaxed_in": "r²SCAN+rVV10", "starting_structure": "a calculated one from the Open Quantum Materials Database"}, "ground_state": {"method": "r²SCAN+rVV10", "program": "our DFT code", "energy_above_hull_meV_per_atom": 0, "band_gap_eV": 2.47, "magnetic_order_without_4f_moments": "none"}, "notes_on_the_results": {"notes": ["With 2% less and more volume (steps of 0.02 in ln V), and the shape and atoms relaxed, the pressure changes by +0.95 and −0.87 GPa, which is a bulk modulus of 45.5 GPa. Each 1% of volume changes a by 0.34% and c by 0.32%.", "The r²SCAN+rVV10 gap changes by −34 meV when squeezed and by +32 meV when stretched, so dE/d ln V is 1.67 eV and dE/dP is −36.6 meV per GPa.", "The least direct gap changes by −46 meV when squeezed and by +44 meV when stretched, so its dE/d ln V is 2.24 eV and its dE/dP is −49.2 meV per GPa."]}, "run_times": {"this_property": ["Our DFT code, r²SCAN+rVV10 relaxation in a fixed cell, 5 runs (8 atoms, 243 k-points): from 6 s (1 step) to 10 s (2 steps) on 16 vCPUs (AMD EPYC), summing to 44 s.", "Our DFT code, r²SCAN+rVV10 single point with band energies, 3 runs (8 atoms, 72 k-points, bands at 27 k-points): 10 to 11 s each on 4 vCPUs (AMD EPYC), summing to 32 s.", "Together these used 14 vCPU-minutes."]}}